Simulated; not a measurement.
{"formula": "C8H14N2O9Sr", "space_group": "C2/c", "property": "orbital make-up of the electronic states", "method": {"name": "r²SCAN+rVV10, with Löwdin's projections of the states", "program": "our DFT code", "known_error": "In our tests on 61 crystals, our DFT code and VASP agreed within 0.05 eV on a centre and 1 point on a share nine times in ten, but another choice of orbitals often changes a share by 10 to 60% of itself, and typically moves a centre by 0.1 eV, or by 0.3 for an early metal's d and 0.7 for a metal's p."}, "notes": ["Our DFT code projects the states on free atoms' orbitals, made orthogonal by Löwdin's method, and our own script averages over energy, so counts and shares are approximate.", "A shell's centre is the mean energy of the middle 80% of its filled states, over all its element's atoms, and its marks are the means around their 10% and 90% points. Its count includes its share of the bonds, so a formally empty shell has one too.", "What a shell has below the lowest energy that is counted, as in the 2s bands of N, O and F, is left out, so its count can be short.", "Energies are from the valence-band top, and states are counted down to −12 eV. A shell may have gaps between its marks, so its centre is a mean and needn't be a level. Weight in a distant band can pull a mark far out, and the centre too.", "The shares of the highest filled and the lowest empty state are means over any states that are degenerate with them. Those within 0.3 eV can differ, since a flatter band nearby can outweigh that state.", "The rest of the states lies in shells that aren't named, such as most elements' outer s, or in no orbital, as between the atoms. Most metals' empty p shells aren't projected on, so their neighbours' counts and shares take in part of that weight.", "The empty d shell of Sr is projected on for the shares, and not for the counts.", "The d shell of Sr is wide enough to take in part of the neighbours' states, so its weight in the filled states can be too high.", "The remaining notes are on the crystal's structure and ground state.", "The gap in r²SCAN+rVV10 is typically 20 to 30% too narrow, by our tests."], "caution": "The crystal's structure or ground state is in some doubt; see the notes after the results.", "values": {"filled_shells": {"C 2p": {"electrons_per_atom": 2.3, "centre_eV": -5.51, "lower_mark_eV": -8.5, "upper_mark_eV": -2.4}, "O 2p": {"electrons_per_atom": 4.8, "centre_eV": -2.92, "lower_mark_eV": -6.9, "upper_mark_eV": -0.6}, "N 2p": {"electrons_per_atom": 3.1, "centre_eV": -4.63, "lower_mark_eV": -8.8, "upper_mark_eV": -0.3}, "H 1s": {"electrons_per_atom": 0.5, "centre_eV": -5.55, "lower_mark_eV": -7.7, "upper_mark_eV": -2.4}}, "shares_within_0.3_eV_of_the_valence_band_top_percent": {"O 2p": 49, "N 2p": 28, "C 2p": 13, "H 1s": 6, "Sr 4d": 1, "the rest": 4}, "shares_within_0.3_eV_of_the_conduction_band_bottom_percent": {"C 2p": 50, "O 2p": 21, "N 2p": 15, "H 1s": 6, "the rest": 7}, "shares_of_the_highest_filled_state_percent": {"O 2p": 52, "N 2p": 27, "C 2p": 14, "H 1s": 3, "Sr 4d": 1, "the rest": 3}, "shares_of_the_lowest_empty_state_percent": {"C 2p": 49, "O 2p": 20, "N 2p": 16, "H 1s": 6, "the rest": 8}}, "structure": {"cell": {"a": 23.526, "b": 6.633, "c": 7.964, "beta": 100.95}, "sites": [["Sr", "4e", 0, 0.125, 0.25], ["C", "8f", 0.0912, 0.1765, 0.9411], ["C", "8f", 0.1375, 0.2603, 0.0839], ["C", "8f", 0.2142, 0.4284, 0.9738], ["C", "8f", 0.2267, 0.0767, 0.0717], ["O", "4e", 0, 0.5046, 0.25], ["O", "8f", 0.0406, 0.1687, 0.975], ["O", "8f", 0.0804, 0.2732, 0.4815], ["O", "8f", 0.1037, 0.1191, 0.8033], ["O", "8f", 0.1864, 0.4127, 0.446], ["N", "8f", 0.195, 0.2649, 0.0438], ["H", "8f", 0.011, 0.4066, 0.8474], ["H", "8f", 0.0873, 0.2227, 0.5986], ["H", "8f", 0.1175, 0.329, 0.4655], ["H", "8f", 0.1244, 0.4109, 0.1158], ["H", "8f", 0.1385, 0.1655, 0.1966], ["H", "8f", 0.2014, 0.0453, 0.5005], ["H", "8f", 0.2323, 0.0363, 0.2073]], "relaxed_in": "r²SCAN+rVV10", "starting_structure": "a measured one from the Crystallography Open Database"}, "ground_state": {"method": "r²SCAN+rVV10", "program": "our DFT code", "energy_above_hull_meV_per_atom": 127, "magnetic_order": "none"}, "notes_on_the_results": {"notes": ["The remaining notes are on the crystal's structure and ground state.", "Its volume ends 5% smaller than in the measured structure from which it began."]}, "run_times": {"this_property": ["Our DFT code, r²SCAN+rVV10 single point with density of states, 2 runs (68 atoms, 4×4×4 k-mesh, 567-point k-mesh for the density of states): 2.5 to 3.0 min each on 16 vCPUs (AMD EPYC).", "Of these, the runs added for the analysis of the shells (methods run: r²SCAN+rVV10) used 41 vCPU-minutes.", "Of these, the runs added for the analysis of the band edges (methods run: r²SCAN+rVV10) used 49 vCPU-minutes.", "A calculation may also rest on runs that weren't added for it."]}}